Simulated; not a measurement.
{"property": "core-level binding energies and their shifts (XPS)", "surface": "amorphous SiO₂ with 4.1 OH per nm²", "species": "SiH2 (silylene), after a reaction on the surface. Its Si is bonded to 1 O and 1 Si of the surface. It has gone into one of the slab's bonds. Within the slab 1 Si–O bond opened.", "structure_from": "r²SCAN+rVV10 in our DFT code relaxed it, after a search with a learned potential. That search was for the whole adsorbate and met this product on the way, so other products may lie lower, and the barrier to it wasn't calculated. In that functional it lies at -3.19 eV from the clean slab and the free adsorbate.", "series": ["Core levels of the products of the adsorption of SiHx on amorphous SiO₂ with 4.1 OH per nm², changing the number of H", "Core levels of the products of the adsorption of SiH2 on hydroxylated amorphous oxides, changing the oxide", "Core levels of the products of the adsorption of SiH2 on hydroxylated SiO₂, changing its form and face", "Core levels of the products of the adsorption of SiH2 on the metals, nitrides and oxides that meet in selective deposition, changing the surface"], "slab": "The slab was cut from a glass that the learned potential PET-MAD-S 1.6 quenched from the melt, and that r²SCAN+rVV10 relaxed to zero stress. Its lower part is held, and the cut bonds there are capped with H or OH. That potential chose which silanols to condense, and annealed the top, and r²SCAN+rVV10 then chose among several forms. Here its cell has 60 O, 30 Si and 14 H in all, on 1.45 nm², which makes 0.69 of the added species per nm². This is one patch of 1.5 nm² of one glass, whose sites differ from each other and from other patches'. It has strained small rings, and hollows about 5 Å deep. The clean face is metastable, as a rearranged form of a slab of 101 atoms lies about 1.6 eV lower in r²SCAN+rVV10.", "definition": "A binding energy is the energy that takes one electron out of that atom's core shell, with the other electrons relaxed and the nuclei held, as in the main line of an X-ray photoelectron spectrum (XPS). It counts from the clean face's vacuum level, with the substrate's own lines held where they are on the clean face, as spectra are aligned in practice. A measured spectrum counts from the sample's Fermi level, and so lies several eV lower, so it's the distances between the lines here, the substrate's included, that compare with one. A shift is this line less the other, so that a positive one is a higher binding energy. Its initial-state part is the change in the depth of the shell's Kohn–Sham level without a hole, and its final-state part is the rest, which is negative where the hole is better screened. Satellites, multiplets and vibrations are left out.", "method": "Plane-wave PAW DFT in VASP 6.6.1, in r²SCAN, HSE06 and PBEsol, all on that one structure, with a cutoff of 450 eV, real-space projectors, Gaussian smearing of 0.05 eV, the Γ point, and the Coulomb kernel cut off across the vacuum. The PAW files are O, Si_GW and H. Each energy is the difference of two self-consistent total energies, with and without the hole (ΔSCF). The hole is spherical and has no spin, and the rest of the core is frozen. The runs have no spin. The electron leaves the slab. Our own classical correction turns the thin slab, with a hole in every cell, into a thick solid with one hole. It treats the hole as a charge in a layered dielectric (after Komsa and Pasquarello, Phys. Rev. Lett. 110, 095505, 2013), whose permittivity is the slab's own answer to a field in r²SCAN. With a hole the bands' fillings are held, with few or no empty bands, so VASP's warnings of too few bands and of their order are expected. The energy is minimised until a step gains under 3 meV, or for at most 16 steps (twice, if those still gain over 30), in PBEsol from the ground state's orbitals, and then in each other functional from the last one's. That aims at the state which grows out of the ground state, though where the hole pulls an empty level down, electrons can drift into it. Charges are Bader's, from critic2, and count the hole's own. They're only a rough guide to a shift, since a hole makes its atom's basin swell, and the border between two atoms of one element moves easily. So a species' gain of Bader electrons overstates what the hole draws from the slab, most of all where its atom is bonded to the surface. A bond here is a distance within about 0.4 Å of the sum of two covalent radii. For H that is 0.3 Å, so a line's fragment may be named without an H that bridges to the surface.", "scale": "The calculation gives only differences, so each functional is made to match one measured line of each element, which no shift depends on: Si 2p3/2 at 107.1 eV in SiH4 gas (our estimate from the 107.3 eV that Ozaki et al., 2016 give for Si 2p, which we take for the doublet's centre); O 1s at 539.9 eV in H2O gas (as given by Ozaki et al., 2016).", "known_errors": "Our lab check was on OH, water and small molecules on oxides, half of them on TiO₂. r²SCAN missed 14 measured shifts between two lines of one element in one sample by 0.30 eV on average, or 11% of their mean size (HSE06 by 0.31 eV and PBEsol by 0.29 eV), and by 1.1 at most, and had the right sign in 14 of the 14 of 0.2 eV or more. It missed 4 distances between lines of unlike elements by 0.34 eV on average, or 0.16% (HSE06 by 0.26 eV and PBEsol by 0.53 eV), and by 0.5 at most. That met our own marks. It had no case like this one, with such a species on this sort of substrate, so these values' errors may be larger. On the molecules by which we chose the PAW files, r²SCAN's shifts differed on average from those of all-electron PySCF, whose whole core relaxes, by 0.18 eV for Si (7%; 6 molecules; 0.11 eV in the final-state part alone) and 0.03 eV for O (2%; 8 molecules; 0.05 eV in the final-state part alone). In tests on a few insulators and semiconductors, a line moved by 0.03 eV on average and 0.16 at most with the holes twice as far apart, at the same coverage (21 holes, in PBEsol); by 0.03 eV on average and 0.10 at most with a thicker slab (9 holes, in PBEsol); by 0.01 eV on average and 0.08 at most with a finer k-mesh (15 holes, in PBEsol); by 0.03 eV on average and 0.13 at most with a cutoff of 600 eV and exact projectors (9 holes, in r²SCAN). Between our thin slabs of one compound, the distance of the substrate's own lines from each other varies by up to about 0.4 eV (0.7 in SrTiO₃). No shift of a surface species from a free molecule was checked against measurements, and such a one also has the error of the face's vacuum level. The lines are for this coverage, and include the field of the species in the other cells. In three PBEsol tests outside metals, a quarter of the coverage moved a line by 0.14 to 0.37 eV, or 14 to 27% of the species' change to the vacuum level. A line also depends on its structure: bonds 0.02 Å shorter moved one molecule's Hf 4f by 0.22 eV.", "substrate": {"about": "Its own lines are of a hole on one atom near the clean slab's middle, which is only 5 Å under its outermost atoms, moved by their initial-state shifts to the mean of that element's atoms there.", "binding_energy_eV": {"Si 2p3/2": {"r²SCAN": 108.86, "HSE06": 108.91, "PBEsol": 108.59}, "O 1s": {"r²SCAN": 538.2, "HSE06": 538.17, "PBEsol": 538.16}}, "standard_deviation_of_those_atoms'_levels_in_r²SCAN_eV": {"Si": 0.18, "O": 0.16}, "electronic_permittivity_in_the_slab's_middle_in_r²SCAN": 2.3, "change_of_the_vacuum_level_from_the_clean_face's_in_r²SCAN_eV": -0.24}, "lines": [{"line": "Si 2p3/2", "atom": "Si1", "which_is": "Si in SiH2, bonded to 2 H, and to O and Si of the surface", "atoms_like_it_with_itself": 1, "bond_lengths_ang": {"H": [1.47, 1.49], "surface O": [1.67], "surface Si": [2.36]}, "height_over_the_clean_face's_outermost_heavy_atom_ang": -1.3, "binding_energy_eV": {"r²SCAN": 107.07, "HSE06": 107.15, "PBEsol": 107.0}, "shifts": [{"from": "the substrate's own line", "eV": {"r²SCAN": -1.79, "HSE06": -1.77, "PBEsol": -1.59}, "initial-state_part_in_r²SCAN_eV": -1.33, "final-state_part_in_r²SCAN_eV": -0.46}, {"from": "free SiH2's Si bonded to 2 H", "eV": {"r²SCAN": -1.22, "HSE06": -1.16, "PBEsol": -1.42}, "initial-state_part_in_r²SCAN_eV": 0.55, "final-state_part_in_r²SCAN_eV": -1.77}], "in_r²SCAN": {"bader_charge_without_and_with_the_hole_e": [2.15, 1.27], "species'_gain_of_bader_electrons_with_the_hole": 1.01, "correction_for_the_hole's_images_already_included_eV": 2.17}}, {"line": "Si 2p3/2", "atom": "Si2", "which_is": "surface Si bonded to 3 O, and to Si of the species", "atoms_like_it_with_itself": 1, "bond_lengths_ang": {"O": [1.62, 1.62, 1.64], "species Si": [2.36]}, "height_over_the_clean_face's_outermost_heavy_atom_ang": -3.4, "binding_energy_eV": {"r²SCAN": 108.03, "HSE06": 108.11, "PBEsol": 107.87}, "shifts": [{"from": "the substrate's own line", "eV": {"r²SCAN": -0.83, "HSE06": -0.81, "PBEsol": -0.72}, "initial-state_part_in_r²SCAN_eV": -0.45, "final-state_part_in_r²SCAN_eV": -0.38}], "in_r²SCAN": {"bader_charge_without_and_with_the_hole_e": [2.38, 2.18], "correction_for_the_hole's_images_already_included_eV": 2.08}}, {"line": "O 1s", "atom": "O3", "which_is": "surface O bonded to Si, and to Si of the species", "atoms_like_it_with_itself": 1, "bond_lengths_ang": {"Si": [1.63], "species Si": [1.67]}, "hydrogen_bonds": ["accepted from O, 1.85 Å from the H"], "height_over_the_clean_face's_outermost_heavy_atom_ang": -1.2, "binding_energy_eV": {"r²SCAN": 538.34, "HSE06": 538.31, "PBEsol": 538.33}, "shifts": [{"from": "the substrate's own line", "eV": {"r²SCAN": 0.13, "HSE06": 0.14, "PBEsol": 0.17}, "initial-state_part_in_r²SCAN_eV": 0.3, "final-state_part_in_r²SCAN_eV": -0.17}], "in_r²SCAN": {"bader_charge_without_and_with_the_hole_e": [-1.63, -0.93], "correction_for_the_hole's_images_already_included_eV": 2.19}}], "agreement_of_the_functionals": {"shifts_whose_sign_they_agree_on": 4, "shifts_whose_sign_they_disagree_on": 0, "their_mean_span": "0.15 eV, or 15% of the shifts' mean size"}, "clean_face's_top_atoms'_binding_energies_in_r²SCAN_eV": ["O bonded to H and Si, 0.0 Å deep: 537.80", "O bonded to H and Si, 0.4 Å deep: 538.92", "Si bonded to 4 O, 1.7 Å deep: 108.88", "O bonded to 2 Si, 2.8 Å deep: 538.15"], "structure": {"about": "In Å, with z along the outward normal. The atoms with lines are numbered, and the rest of the species and the slab's nearest atoms follow.", "cell_ang": [[12.048, 0.0, 0.0], [-0.184, 12.041, 0.0], [0.0, 0.0, 21.0]], "atoms": ["Si1 0.00 0.00 0.00", "Si2 1.00 -0.35 -2.11", "O3 -0.97 1.35 0.15", "H 1.17 0.18 0.90", "H -0.84 -1.11 0.49", "O 0.15 -0.77 -3.43", "O 1.72 1.06 -2.49", "Si -0.87 2.96 0.00", "O 2.10 -1.53 -1.88", "H -2.60 0.49 0.21", "O -0.85 -3.49 -0.18", "O -2.33 3.57 0.24", "O -0.28 3.32 -1.45", "O 0.20 3.63 1.04", "H -3.39 -2.07 0.21", "O -3.45 0.02 0.12", "Si -1.39 -1.11 -3.68", "O 1.59 -2.80 0.39", "H 0.09 3.45 1.97", "Si 3.20 1.65 -2.73", "Si 2.79 -2.29 -0.59", "O 3.80 -1.19 0.02", "O -3.39 -3.01 0.45", "Si 0.64 -4.05 -0.08", "O -2.29 -0.08 -2.80", "Si -2.37 -4.08 -0.17", "O 4.15 0.99 -1.61"]}, "run_times": ["the ground state of a slab in VASP, in PBEsol and then r²SCAN and then HSE06, with its answer to a field (104 atoms): 1,026 s on 16 vCPUs (AMD EPYC).", "a core hole of a slab in VASP, in PBEsol and then r²SCAN and then HSE06, 3 runs (104 atoms): 430 to 1,673 s each on 16 vCPUs (AMD EPYC)."]}